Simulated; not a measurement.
{"formula": "C13H19Cl2NO", "space_group": "P-1", "property": "band gap", "method": {"name": "HSE06, without phonons or spin–orbit coupling, but for the values that name the coupling", "program": "dft", "known_error": ""}, "notes": ["HSE06's band edges were sought on its k-mesh, at points where the ground state's bands lie at or near their edges, and where its own levels pointed to a narrower gap. So a place that symmetry doesn't fix is usually taken from those bands, and is only rough.", "Coordinates of k are in the reciprocal axes of the conventional cell."], "structure": {"cell": {"a": 7.624, "b": 7.918, "c": 11.505, "alpha": 81.37, "beta": 77.85, "gamma": 89.48}, "sites": [["C", "2i", 0.0229, 0.0231, 0.2491], ["C", "2i", 0.0827, 0.1995, 0.5377], ["C", "2i", 0.0963, 0.8072, 0.4012], ["C", "2i", 0.1368, 0.3858, 0.8137], ["C", "2i", 0.1482, 0.92, 0.2949], ["C", "2i", 0.1565, 0.9856, 0.6899], ["C", "2i", 0.2098, 0.0974, 0.5814], ["C", "2i", 0.2347, 0.7483, 0.85], ["C", "2i", 0.2536, 0.832, 0.9586], ["C", "2i", 0.2947, 0.8802, 0.7371], ["C", "2i", 0.3218, 0.469, 0.7639], ["C", "2i", 0.3372, 0.5566, 0.6351], ["C", "2i", 0.468, 0.3375, 0.7717], ["H", "2i", 0.0283, 0.4755, 0.8087], ["H", "2i", 0.0695, 0.1123, 0.1676], ["H", "2i", 0.1198, 0.2869, 0.7604], ["H", "2i", 0.0972, 0.7023, 0.8601], ["H", "2i", 0.1252, 0.3269, 0.9071], ["H", "2i", 0.1927, 0.7255, 0.4373], ["H", "2i", 0.1691, 0.9437, 0.9641], ["H", "2i", 0.2136, 0.7412, 0.0413], ["H", "2i", 0.2302, 0.6478, 0.628], ["H", "2i", 0.2877, 0.9305, 0.2486], ["H", "2i", 0.3479, 0.101, 0.5322], ["H", "2i", 0.3209, 0.4593, 0.5801], ["H", "2i", 0.3331, 0.528, 0.932], ["H", "2i", 0.3931, 0.8727, 0.9493], ["H", "2i", 0.3984, 0.6028, 0.259], ["H", "2i", 0.4536, 0.2415, 0.7152], ["H", "2i", 0.4557, 0.2743, 0.8643], ["H", "2i", 0.467, 0.6218, 0.5992], ["H", "2i", 0.4857, 0.6382, 0.8249], ["O", "2i", 0.4544, 0.9002, 0.6923], ["N", "2i", 0.3523, 0.5975, 0.8444], ["Cl", "2i", 0.1454, 0.336, 0.4025], ["Cl", "2i", 0.2708, 0.3716, 0.0943]], "relaxed_in": "r²SCAN+rVV10", "starting_structure": "a measured one from the Crystallography Open Database"}, "values": {"band_gap_eV": 3.87, "gap_type": "indirect", "valence_top_at": "zone-boundary point k = (0.5, 0.5, 0.5)", "conduction_bottom_at": "zone-boundary point k = (0.5, 0, 0)", "least_direct_gap_eV": 3.94, "least_direct_gap_at": "near k = (0.33, 0.33, 0)", "band_gap_with_spin_orbit_eV": 3.86}, "ground_state": {"method": "r²SCAN+rVV10", "program": "dft", "energy_above_hull_meV_per_atom": 141, "band_gap_eV": 2.97, "magnetic_order": "none"}, "notes_on_the_results": {"notes": ["The gap with spin–orbit coupling is HSE06's, less the 0.01 eV that the coupling takes from the gap in r²SCAN on this structure.", "The remaining notes are on the crystal's structure and ground state.", "Its volume ends 8% smaller than in the measured structure from which it began. The calculation leaves out thermal and zero-point expansion."]}, "run_times": {"this_property": ["HSE06 single point with band energies (72 atoms, 18 k-points, bands at 6 k-points): 36 s on 32 vCPUs (AMD EPYC).", "r²SCAN single point, 2 runs (72 atoms): 9 s (18 k-points) and 25 s (72 k-points) on 16 vCPUs (Intel Xeon).", "r²SCAN single point with band energies, 3 runs (72 atoms, 18 k-points): from 9 s (bands at 15 k-points) to 42 s (bands at 46 k-points) on 16 vCPUs, summing to 80 s.", "r²SCAN+SOC single point with band energies (72 atoms, 18 k-points, with a search for the band edges over many further k-points): 26 s on 16 vCPUs (AMD EPYC).", "Together these used 57 vCPU-minutes.", "Of these, the runs added for a study of the band edges with spin–orbit coupling (methods run: r²SCAN, r²SCAN+SOC) used 37 vCPU-minutes.", "A calculation may also rest on runs that weren't added for it."]}}